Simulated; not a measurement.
{"formula": "Bi12CoO20", "space_group": "I23", "property": "electric field gradients and quadrupole couplings", "method": {"name": "r²SCAN+U (U = 2.3 eV on Co)", "program": "dft", "known_error": "In our tests on 74 crystals, none a known magnet or with a U, 83 quadrupole couplings lay typically 10% from the measured ones, but small ones can be far off, and in four salts with nearly degenerate d orbitals Fe's Mössbauer splittings were mostly 1.6 to 3 times too large."}, "notes": ["The gradients are for atoms at rest. Vzz is the tensor's principal value of largest size. A coupling is the size of eQVzz/h, for the isotope's tabulated quadrupole moment Q (Stone, IAEA, INDC(NDS)-0833, 2021, and for Bi arXiv:2503.19488). A site's number counts its element's sites in the structure's order. The gradients are calculated with harder PAW data than usual, which can change the gradients at elements other than Bi by about a tenth.", "Spin–orbit coupling is left out, which can move the gradients at and beside Bi. In our tests it moved some heavy elements' by next to nothing, and Bi's in Bi₂Se₃ by over half.", "The gradients are those of the magnetic state, whose order, uneven filling of the orbitals or slight distortion can give a site a gradient or an asymmetry that the structure's symmetry forbids. Where it makes a site's atoms differ, the largest is given. An NQR line leaves out the hyperfine field of that order, which would split it.", "The remaining notes are on the crystal's structure and ground state.", "In our tests on oxides, the gap in r²SCAN with a U missed measured ones by 0.5 eV on average, and was about as often too wide as too narrow.", "r²SCAN+U can choose the wrong magnetic order, or give one to a crystal that really has none."], "caution": "The crystal's structure or ground state is in some doubt; see the notes after the results.", "structure": {"cell": {"a": 10.189}, "sites": [["Bi", "24f", 0.0164, 0.1765, 0.6817], ["Co", "2a", 0, 0, 0], ["O", "8c", 0.1023, 0.1023, 0.1023], ["O", "8c", 0.3043, 0.3043, 0.3043], ["O", "24f", 0.012, 0.3671, 0.2519]], "relaxed_in": "r²SCAN+U (U = 2.3 eV on Co)", "starting_structure": "a calculated one from the Materials Project"}, "values": {"sites": {"Bi": {"Vzz_1e21_V_per_m2": -62.5, "asymmetry": 0.19, "Vzz_axis": "at 22° to its shortest bond (to O)", "isotope": "209Bi", "quadrupole_coupling_size_MHz": 638, "highest_NQR_line_MHz": 106}, "Co": {"Vzz_1e21_V_per_m2": 0.0}, "O1": {"Vzz_1e21_V_per_m2": 2.31, "asymmetry": 0.0, "isotope": "17O", "quadrupole_coupling_size_MHz": 1.43, "highest_NQR_line_MHz": 0.43}, "O2": {"Vzz_1e21_V_per_m2": -6.29, "asymmetry": 0.0, "isotope": "17O", "quadrupole_coupling_size_MHz": 3.9, "highest_NQR_line_MHz": 1.17}, "O3": {"Vzz_1e21_V_per_m2": 6.06, "asymmetry": 0.76, "isotope": "17O", "quadrupole_coupling_size_MHz": 3.75, "highest_NQR_line_MHz": 1.03}}}, "ground_state": {"method": "r²SCAN+U", "program": "dft", "energy_above_hull_meV_per_atom": 14, "magnetic_order": "ferromagnetic", "kind_of_order_is_decided_in_this_method": false}, "notes_on_the_results": {"notes": ["By Löwdin's projections, Bi's p orbital along the axis of Vzz holds 0.68 electrons, and the two across it 0.53 each on average. These counts move charge from anions to cations, so they compare only between sites with like neighbours, and to about 0.03 electron. In our tests an imbalance of under 0.2 electron followed the gradient poorly.", "The remaining notes are on the crystal's structure and ground state.", "The magnetic order is undecided, since the lowest states are too close to rank with confidence. The spins lie 8.8 Å or more apart and hardly couple, so they would be paramagnetic at all but the lowest temperatures.", "The gap depends on the order: in r²SCAN+U and on the same k-points, another state, with opposed spins and no net moment, has a gap that is 0.12 eV wider."]}, "run_times": {"this_property": ["r²SCAN+U single point with electric field gradients (33 atoms, 128 k-points, spin-polarised, 800 eV cutoff): 3.0 min on 16 vCPUs (AMD EPYC).", "r²SCAN+U single point (33 atoms, 128 k-points, spin-polarised): 60 s on 16 vCPUs (AMD EPYC).", "Together these used 65 vCPU-minutes."]}}